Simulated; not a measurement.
{"formula": "TiTa6C3S6", "space_group": "C2/m", "property": "plasma frequency and Fermi velocity", "method": {"name": "r²SCAN", "program": "The DFT code and BoltzTraP2 26.3.1", "known_error": "In our tests on 28 metals, its plasma frequencies missed the measured ones by 13% in the median and were mostly too high, most of all in the magnets Fe and FeSn, at 1.7 and 2.6 times the measured."}, "notes": ["BoltzTraP2 interpolated the bands from 5684 irreducible k-points. The sums over the Fermi surface are at 300 K, without spin–orbit coupling. The plasma frequency is Drude's, unscreened. All electrons are taken to have one mean free path λ, which isn't calculated. Correlations that make electrons heavier are left out.", "These are the figures of the magnetic order that is given, and can change much with that order.", "The remaining notes are on the crystal's structure and ground state.", "r²SCAN can give a metal moments that are too large, or that the real one lacks, and can choose the wrong order."], "caution": "The crystal's structure or ground state is in some doubt; see the notes after the results.", "structure": {"cell": {"a": 5.739, "b": 9.934, "c": 8.924, "beta": 102.4}, "sites": [["Ti", "2a", 0, 0, 0], ["Ta", "4i", 0.1237, 0, 0.3729], ["Ta", "8j", 0.1234, 0.3336, 0.3696], ["C", "2d", 0, 0.5, 0.5], ["C", "4h", 0, 0.1684, 0.5], ["S", "4i", 0.2737, 0, 0.8202], ["S", "8j", 0.2269, 0.1667, 0.1809]], "relaxed_in": "r²SCAN", "starting_structure": "a calculated one from the Materials Project"}, "values": {"plasma_frequency_eV": 3.47, "rms_fermi_velocity_1e5_m_per_s": 4.86, "resistivity_times_mean_free_path_1e-16_ohm_m2": 23.5, "lowest_plasma_frequency_eV": 1.4, "highest_plasma_frequency_eV": 4.13, "resistivity_times_mean_free_path_along_best_axis_1e-16_ohm_m2": 17.1, "resistivity_times_mean_free_path_along_worst_axis_1e-16_ohm_m2": 85.0, "spin_polarisation_of_current_percent": -51}, "ground_state": {"method": "r²SCAN", "program": "dft", "energy_above_hull_meV_per_atom": 17, "magnetic_order": "ferromagnetic", "kind_of_order_is_decided_in_this_method": false}, "notes_on_the_results": {"notes": ["The plasma frequency is 4.13 eV along a, 4.13 along b and 1.40 normal to the ab plane, with a root mean square of 3.47.", "The resistivity times λ is 17.1 × 10⁻¹⁶ Ω m² along a, 17.4 along b and 85.0 normal to the ab plane, with a harmonic mean of 23.5.", "The mean plasma frequency is 1.72 eV for the majority spin and 3.01 eV for the minority spin, which add in squares. In these sums the two spins have 0.19 and 0.12 states per eV and atom, with root-mean-square velocities of 3.06 and 6.83 × 10⁵ m/s. With one relaxation time, the current's spin polarisation is 51%, in favour of the minority spin.", "The remaining notes are on the crystal's structure and ground state.", "The magnetic order is undecided, since the lowest states are too close to rank with confidence."]}, "run_times": {"this_property": ["r²SCAN single point with band energies, 21 runs (16 atoms, 450 k-points, spin-polarised): from 35 s (bands at 88 k-points) to 2.0 min (bands at 569 k-points) on 16 vCPUs (AMD EPYC), summing to 26 min.", "BoltzTraP2, band interpolation and Boltzmann transport, 4 runs (16 atoms, 13 bands): from 5 s (248 irreducible k-points) to 24 s (1,845 irreducible k-points) on 4 vCPUs (AMD EPYC), summing to 42 s.", "BoltzTraP2, band interpolation and Boltzmann transport (16 atoms, 13 bands, 5,684 irreducible k-points): 90 s on 32 vCPUs (AMD EPYC).", "Together these used 7.7 vCPU-hours."]}}